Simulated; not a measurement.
{"formula": "Sr4Al6CrO16", "space_group": "I-4m2", "property": "orbital make-up of the electronic states", "method": {"name": "r²SCAN, with Löwdin's projections of the states", "program": "our DFT code", "known_error": "In our tests on 61 crystals, our DFT code and VASP agreed within 0.05 eV on a centre and 1 point on a share nine times in ten, but another choice of orbitals often changes a share by 10 to 60% of itself, and typically moves a centre by 0.1 eV, or by 0.3 for an early metal's d and 0.7 for a metal's p."}, "notes": ["Our DFT code projects the states on free atoms' orbitals, made orthogonal by Löwdin's method, and our own script averages over energy, so counts and shares are approximate.", "A shell's centre is the mean energy of the middle 80% of its filled states, over all its element's atoms, and its marks are the means around their 10% and 90% points. Its count includes its share of the bonds, so a formally empty shell has one too.", "What a shell has below the lowest energy that is counted, as in the 2s bands of N, O and F, is left out, so its count can be short.", "Energies are from the valence-band top, and states are counted down to −12 eV. A shell may have gaps between its marks, so its centre is a mean and needn't be a level. Weight in a distant band can pull a mark far out, and the centre too.", "The shares of the highest filled and the lowest empty state are means over any states that are degenerate with them. Those within 0.3 eV can differ, since a flatter band nearby can outweigh that state.", "The rest of the states lies in shells that aren't named, such as most elements' outer s, or in no orbital, as between the atoms. Most metals' empty p shells aren't projected on, so their neighbours' counts and shares take in part of that weight.", "The empty d shell of Sr is projected on for the shares, and not for the counts.", "The d shell of Sr is wide enough to take in part of the neighbours' states, so its weight in the filled states can be too high.", "The remaining notes are on the crystal's structure and ground state.", "In a chromate or an alkali metal's vanadate, the gap in r²SCAN can be too wide, as four were by 15 to 23% in our tests."], "values": {"filled_shells": {"Al 3p": {"electrons_per_atom": 0.7, "centre_eV": -2.94, "lower_mark_eV": -4.2, "upper_mark_eV": -1.5}, "Cr 3d": {"electrons_per_atom": 3.9, "centre_eV": -3.7, "lower_mark_eV": -3.9, "upper_mark_eV": -3.4}, "O 2p": {"electrons_per_atom": 5.2, "centre_eV": -1.99, "lower_mark_eV": -4.2, "upper_mark_eV": -0.6}}, "shares_within_0.3_eV_of_the_valence_band_top_percent": {"O 2p": 97, "Sr 4d": 1, "the rest": 1}, "shares_within_0.3_eV_of_the_conduction_band_bottom_percent": {"Cr 3d": 53, "O 2p": 37, "Sr 4d": 4, "Al 3p": 1, "the rest": 5}, "shares_of_the_highest_filled_state_percent": {"O 2p": 99, "the rest": 1}, "shares_of_the_lowest_empty_state_percent": {"Cr 3d": 56, "O 2p": 32, "Sr 4d": 7, "the rest": 5}}, "structure": {"cell": {"a": 9.402, "c": 9.552}, "sites": [["Sr", "8g", 0.2435, 0.2435, 0], ["Al", "2a", 0, 0, 0], ["Al", "2b", 0, 0, 0.5], ["Al", "8i", 0.2485, 0, 0.2532], ["Cr", "2c", 0, 0.5, 0.25], ["O", "8h", 0.3388, 0.8388, 0.25], ["O", "8i", 0.1553, 0, 0.0966], ["O", "8i", 0.1635, 0, 0.4145], ["O", "8i", 0.3572, 0, 0.8507]], "relaxed_in": "r²SCAN", "starting_structure": "a calculated one from the Materials Project"}, "ground_state": {"method": "r²SCAN", "program": "our DFT code", "energy_above_hull_meV_per_atom": 8, "magnetic_order": "none"}, "notes_on_the_results": {"notes": ["The remaining notes are on the crystal's structure and ground state.", "The crystal lies 8 meV per atom above another structure of this formula, in space group Pna2_1."]}, "run_times": {"this_property": ["Our DFT code, r²SCAN single point with density of states, 2 runs (27 atoms, 4×4×4 k-mesh, 9×9×9 k-mesh for the density of states): 55 to 56 s each on 16 vCPUs (AMD EPYC).", "Of these, the runs added for the analysis of the shells (methods run: r²SCAN) used 15 vCPU-minutes.", "Of these, the runs added for the analysis of the band edges (methods run: r²SCAN) used 15 vCPU-minutes.", "A calculation may also rest on runs that weren't added for it."]}}